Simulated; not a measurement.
{"formula": "Sn15Os3O14", "space_group": "Cm", "property": "electric field gradients and quadrupole couplings", "method": {"name": "r²SCAN", "program": "dft", "known_error": "These runs use's own PAW data, which differ from the ground state's."}, "notes": ["The gradients are for atoms at rest. Vzz is the tensor's principal value of largest size. A coupling is the size of eQVzz/h, for the isotope's tabulated quadrupole moment Q (Stone, IAEA, INDC(NDS)-0833, 2021). A site's number counts its element's sites in the structure's order.", "Spin–orbit coupling is left out, which can move the gradients at and beside Sn and Os. In our tests it moved some heavy elements' by next to nothing, and Bi's in Bi₂Se₃ by over half.", "The remaining notes are on the crystal's structure and ground state.", "The gap in r²SCAN is typically 20 to 30% too narrow, by our tests."], "caution": "Some of these results are doubtful; see the notes after them.", "structure": {"cell": {"a": 12.456, "b": 7.128, "c": 13.013, "beta": 108.46}, "sites": [["Sn", "2a", 0, 0, 0], ["Sn", "2a", 0.0428, 0, 0.7043], ["Sn", "2a", 0.2351, 0, 0.2368], ["Sn", "2a", 0.4595, 0, 0.9481], ["Sn", "2a", 0.5696, 0, 0.7433], ["Sn", "2a", 0.6514, 0, 0.4674], ["Sn", "2a", 0.7065, 0, 0.2067], ["Sn", "4b", 0.225, 0.2402, 0.9637], ["Sn", "4b", 0.3026, 0.2579, 0.6997], ["Sn", "4b", 0.3915, 0.2595, 0.4726], ["Sn", "4b", 0.4657, 0.2371, 0.2146], ["Os", "2a", 0.2539, 0, 0.8194], ["Os", "2a", 0.4403, 0, 0.3577], ["Os", "2a", 0.845, 0, 0.0913], ["O", "2a", 0.1804, 0, 0.0689], ["O", "2a", 0.5144, 0, 0.1155], ["O", "2a", 0.6785, 0, 0.6517], ["O", "2a", 0.7799, 0, 0.3778], ["O", "2a", 0.8994, 0, 0.7551], ["O", "2a", 0.9783, 0, 0.5366], ["O", "4b", 0.0462, 0.2529, 0.9432], ["O", "4b", 0.1416, 0.2325, 0.2395], ["O", "4b", 0.2573, 0.2775, 0.533], ["O", "4b", 0.465, 0.214, 0.6581]], "relaxed_in": "r²SCAN", "starting_structure": "a measured one from the Crystallography Open Database"}, "values": {"sites": {"Sn1": {"Vzz_1e21_V_per_m2": -27.5, "asymmetry": 0.87}, "Sn2": {"Vzz_1e21_V_per_m2": -30.6, "asymmetry": 0.29}, "Sn3": {"Vzz_1e21_V_per_m2": -27.9, "asymmetry": 0.47}, "Sn4": {"Vzz_1e21_V_per_m2": -26.3, "asymmetry": 0.41}, "Sn5": {"Vzz_1e21_V_per_m2": -26.2, "asymmetry": 0.1}, "Sn6": {"Vzz_1e21_V_per_m2": -33.0, "asymmetry": 0.38}, "Sn7": {"Vzz_1e21_V_per_m2": -23.9, "asymmetry": 0.15}, "Sn8": {"Vzz_1e21_V_per_m2": -52.6, "asymmetry": 0.43}, "Sn9": {"Vzz_1e21_V_per_m2": -30.5, "asymmetry": 0.36}, "Sn10": {"Vzz_1e21_V_per_m2": -32.7, "asymmetry": 0.48}, "Sn11": {"Vzz_1e21_V_per_m2": -52.2, "asymmetry": 0.46}, "Os1": {"Vzz_1e21_V_per_m2": 5.12, "asymmetry": 0.3, "Vzz_axis": "towards a neighbouring Sn", "isotope": "189Os", "quadrupole_coupling_size_MHz": 106, "highest_NQR_line_MHz": 54.0}, "Os2": {"Vzz_1e21_V_per_m2": 6.91, "asymmetry": 0.61, "Vzz_axis": "towards a neighbouring Sn", "isotope": "189Os", "quadrupole_coupling_size_MHz": 144, "highest_NQR_line_MHz": 76.2}, "Os3": {"Vzz_1e21_V_per_m2": 14.7, "asymmetry": 0.58, "Vzz_axis": "towards a neighbouring Sn", "isotope": "189Os", "quadrupole_coupling_size_MHz": 306, "highest_NQR_line_MHz": 161}, "O1": {"Vzz_1e21_V_per_m2": -4.56, "asymmetry": 0.45, "isotope": "17O", "quadrupole_coupling_size_MHz": 2.82, "highest_NQR_line_MHz": 0.817}, "O2": {"Vzz_1e21_V_per_m2": 4.15, "asymmetry": 0.75, "isotope": "17O", "quadrupole_coupling_size_MHz": 2.57, "highest_NQR_line_MHz": 0.709}, "O3": {"Vzz_1e21_V_per_m2": 2.18, "asymmetry": 0.65, "isotope": "17O", "quadrupole_coupling_size_MHz": 1.35, "highest_NQR_line_MHz": 0.379}, "O4": {"Vzz_1e21_V_per_m2": 2.48, "asymmetry": 0.83, "isotope": "17O", "quadrupole_coupling_size_MHz": 1.54, "highest_NQR_line_MHz": 0.418}, "O5": {"Vzz_1e21_V_per_m2": -5.0, "asymmetry": 0.07, "isotope": "17O", "quadrupole_coupling_size_MHz": 3.1, "highest_NQR_line_MHz": 0.928}, "O6": {"Vzz_1e21_V_per_m2": -6.76, "asymmetry": 0.06, "isotope": "17O", "quadrupole_coupling_size_MHz": 4.19, "highest_NQR_line_MHz": 1.26}, "O7": {"Vzz_1e21_V_per_m2": -9.07, "asymmetry": 0.4, "isotope": "17O", "quadrupole_coupling_size_MHz": 5.62, "highest_NQR_line_MHz": 1.64}, "O8": {"Vzz_1e21_V_per_m2": -9.29, "asymmetry": 0.28, "isotope": "17O", "quadrupole_coupling_size_MHz": 5.75, "highest_NQR_line_MHz": 1.7}, "O9": {"Vzz_1e21_V_per_m2": -6.87, "asymmetry": 0.08, "isotope": "17O", "quadrupole_coupling_size_MHz": 4.25, "highest_NQR_line_MHz": 1.27}, "O10": {"Vzz_1e21_V_per_m2": 2.01, "asymmetry": 0.55, "isotope": "17O", "quadrupole_coupling_size_MHz": 1.25, "highest_NQR_line_MHz": 0.355}}}, "ground_state": {"method": "r²SCAN", "program": "dft", "energy_above_hull_meV_per_atom": 0, "magnetic_order": "none"}, "notes_on_the_results": {"notes": ["By Löwdin's projections in the DFT code, Os1's d orbitals hold 7.46 electrons, and dxy + dx²−y² − (dxz + dyz)/2 − dz² is +0.04, with z along the axis of Vzz; Os2's d orbitals hold 7.49 electrons, and dxy + dx²−y² − (dxz + dyz)/2 − dz² is +0.05, with z along the axis of Vzz; Os3's d orbitals hold 7.43 electrons, and dxy + dx²−y² − (dxz + dyz)/2 − dz² is +0.02, with z along the axis of Vzz. These counts move charge from anions to cations, so they compare only between sites with like neighbours, and to about 0.03 electron. A positive imbalance makes Vzz more positive, but uneven p orbitals, which aren't counted, often outweigh it.", "We haven't compared a gradient at Os1, Os2 and Os3 with measurement, so the known error doesn't cover it.", "Where the asymmetry is near 1, Vzz's sign and axis say little."]}, "run_times": {"this_property": ["r²SCAN single point with electric field gradients (32 atoms, 72 k-points): 80 s on 4 vCPUs (Intel Xeon).", "r²SCAN single point (32 atoms, 72 k-points): 54 s on 16 vCPUs (AMD EPYC).", "Together these used 20 vCPU-minutes."]}}